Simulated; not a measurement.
{"title": "A matched pair for the selective deposition of Mo: MoO₂Cl₂, with hexyne as the inhibitor, on Mo(110) and on Ta₂O₅", "precursor": "MoO₂Cl₂ [dichlorodioxomolybdenum]", "inhibitor": "hexyne [3-hexyne]", "co-reactant": "H₂ [hydrogen]", "series": ["Selective deposition: MoO₂Cl₂ [dichlorodioxomolybdenum], after each inhibitor, on two surfaces. The first is bare Mo(110), and the second is amorphous Ta₂O₅ with 4.7 OH per nm²", "Selective deposition: MoO₂Cl₂ [dichlorodioxomolybdenum], after hexyne [3-hexyne], on two surfaces. The first is bare Mo(110), and the second is each member in turn"], "method": "Plane-wave PAW DFT, on periodic slabs. Learned potentials quenched any glass and proposed the poses and paths, and r²SCAN+rVV10 refined the lowest, so it gives the structures, bond lengths and charges. The other functionals' energies are single points on those structures, with hybrids only where the slab has a gap. A lower pose or path may exist, and only a few sorts of first reaction were searched. On a layer those were up to three sorts at what is left of the surface, and one attack on the inhibitor.", "known_errors": "Such calculations failed our test of whether they predict a measured selectivity. A kinetic rule, which we fixed beforehand, turned their energies into a call of growth on one surface, on the other, or with no selectivity. It was right for 22 of 50 published cases (44%), where always saying “no selectivity” is right for 25. Of the 25 selective cases it got 6 and had 3 backwards, and it called 9 of the other 25 selective. Where all the functionals agreed it was right for 19 of 38. On 24 further cases it got 11, as does that same guess. This tests the slabs, the energies and that rule together, and says nothing of any one energy's accuracy. The simpler comparisons of rates that are given here weren't tested themselves, and neither they nor the methods' agreement should be read as a forecast of whether or where a film grows. Each surface is one small, ideal patch, which is taken to stay as it is. A rate is that of the most reactive site that was found, however scarce, so a face with few such sites can seem as reactive as one with many. Steps, grain boundaries, dirt, later reactions, the precursor's decomposition in the gas and the growth of nuclei are left out, so a ratio of first steps' rates isn't a film's selectivity. This method's transition states missed our check against measurements: r²SCAN+rVV10 put 18 of 19, mostly of small molecules on silicon and metals, lower against the gas than experiments do, and was off by 0.38 eV on average (76% of their mean size, or 3.7 decades in a rate at 250 °C), and rev-vdW-DF2 by 0.30 eV (59%). A second check judged r²SCAN+rVV10's mean errors by pass marks that we fixed beforehand. Its measurements are mostly of small molecules, and its desorptions mostly of weakly bound ones, near 200 K. The 55 free-energy barriers to desorption from metals were 22% off, mostly too high, which passes, but is no better than guessing one value for all (rev-vdW-DF2 was 30% off, mostly too low, and misses). Without Au and Ag r²SCAN+rVV10's error is 32%, which would miss. The 31 on bare oxides and graphite were 18% off, which passes (rev-vdW-DF2 was 29% off, and misses). The 20 prefactors of desorption were 1.5 decades off, mostly too high, which only just passes, but is no better than guessing one value for all. The 16 free-energy barriers to a first reaction on metals were 26% off, mostly too low, which misses (rev-vdW-DF2 was 26% off, mostly too low, and misses). The 14 free-energy barriers to a layer's decomposition on metals were 51% off, mostly too high, which misses, and is no better than guessing one value for all (rev-vdW-DF2 was 50% off, and misses). The worst was four times too high, in a perfect layer that left its fragments no free site, and 3 more layers gave no value. The 10 chances that a precursor reacts at a collision were 4.2 decades off, too high in 8, which misses, and is no better than guessing one value for all (rev-vdW-DF2 was 4.0 decades off, too high in 8, and misses). About half of those references are our estimates from the dose that saturates a face, whereas the calculation is for its best site. The 12 chances that H₂ or CH₄ reacts at a collision with a metal were 1.6 decades off, too high in 12, which passes (rev-vdW-DF2 was 1.0 decades off, too high in 10, and passes). The 43 full layers' densities were 27% off, which misses. On metals the outcome was right for 42 of 43 molecules that react on heating, and 18 of 27 that leave whole, which misses. Another 5 of its slowest cases hadn't ended. No rate was checked for a precursor of Mo, Ru or Hf, on a native oxide, or for any precursor on a layer. The Ta₂O₅ slab isn't in its lowest form. The values here count from the slab as it was prepared, unless they say otherwise.", "definitions": "Energies are electronic ones, in eV, with no zero-point term. A binding energy, a top and a reaction energy count from the surface and the molecule apart, and are negative where they lie lower. A reaction's top is its highest saddle, or what stands in for one, and its products may lie higher still. Its barrier is that top above the whole molecule's bound state, as it's given. No barrier was searched between that state and the gas or a path's start, so the desorption barrier is taken as the binding's size. A reaction's values are those of the site where its path was followed, and its product may lie lower at another. A table of the fastest reaction's rates takes each method's own fastest at each temperature. Where an earlier saddle is given, though, it does lie between the gas and the bound state, and the top is the highest after it. But on a layer each reaction's way in from the gas was followed too, and gives the top where it's the harder step. A layer's loss counts from the intact layer, with any co-reactant apart. It's that of one of the better-held molecules, so a weaker one may go sooner, and the last ones later. A method that has no value for it is given r²SCAN+rVV10's in the fates. Those and the uptakes are a freshly dosed layer's, before any co-reactant. A star marks what is bound to the surface, and ·H a molecule or ligand that has taken up a hydrogen.", "rates": {"about": "Rates are by transition-state theory, from each named method's energies on r²SCAN+rVV10's structures, with a value for each temperature. The spread is the range of the methods' logarithms. rev-vdW-DF2 and optB88-vdW are close kin, so their agreement shows little. Gases are ideal, with their translation, rigid rotation, symmetry number and spin. Calculated vibrations are r²SCAN+rVV10's harmonic ones, of the whole molecule and of the surface's light atoms that it engages. A small imaginary one counts as real, and any under 50 cm⁻¹ is raised to that. Vibrations from the clean face are r²SCAN+rVV10's harmonic ones for the same sort of state without the inhibitor, so they leave out any entropy that crowding takes. Estimated vibrations come from a rule of ours, which turns a gas's rigid motions into soft vibrations and is fitted to calculated ones, so their prefactors are only typical ones. On 919 calculated states, most of them outside that fit, it misses the free energy's thermal part by 12% on average (about 13-fold in a rate at 280 °C), and by far more with bulky ligands, so it's shifted to match a like calculated state where there is one. Every site is taken to cover 0.2 nm², to match the calculated one, to ignore its neighbours and to trap each molecule that strikes it while it's empty. Desorption follows from that by detailed balance. Where an earlier saddle lies between the gas and the bound molecule, desorption has to cross that too. “At once” marks a constant over kT/h, about 10¹³ s⁻¹, where this theory fails and no spread is given. A reaction's rate is how fast an unreacted site is converted for good, if that were its only reaction. A product can fall back until its by-product leaves, or until a further step uses it up, which is assumed to take a second. Only the time that a site spends unreacted is counted, so a rate can exceed that step's. A reaction with no barrier, whose product lies below the bound molecule, is taken straight from the gas, with no wait as that molecule, so its rate is an upper limit. A layer's group that leaves as a molecule counts as lost only once it's in the gas. An H atom that splits off an arriving molecule on a metal is assumed not to return. The rate includes the wait for a molecule, so it can't exceed the collisions, and methods that all reach that limit may still differ on the barrier. Tunnelling, other conformers and a weakly bound molecule's free gliding are left out, so the spread isn't the whole error. These are single steps on an ideal face, and not rates of growth.", "celsius": [250, 400, 550], "pressures_Pa": {"precursor": 10, "inhibitor": 100, "co-reactant": 100}}, "surfaces": {"Mo(110)": {"is": "bare Mo(110)", "work_function_eV": {"r²SCAN+rVV10": 4.74}}, "Ta₂O₅": {"is": "amorphous Ta₂O₅ with 4.7 OH per nm²", "note": "This is one patch of 1.3 nm² of one glass, whose sites differ from each other and from other patches'.", "slab's_band_edges_from_the_vacuum_eV": {"r²SCAN+rVV10": {"highest_filled": -6.63, "lowest_empty": -2.87}, "HSE06-D3(BJ)": {"highest_filled": -7.41, "lowest_empty": -2.54}}}}, "precursor_on_the_clean_surfaces": {"Mo(110)": {"doubts": ["Some of these results are doubtful; see the notes after them."], "whole_molecule": {"shortest_distances_Å": {"its Mo to the face's Mo": 2.39, "its O to the face's Mo": 1.91, "its Cl to the face's Mo": 2.51}, "its_most_stretched_bond": "Mo–Cl, by 27%", "bader_charge_of_the_bound_molecule_e": -2.42, "binding_energy_eV": {"r²SCAN+rVV10": -5.06, "rev-vdW-DF2": -4.54, "optB88-vdW": -4.52, "spread": "0.54 eV (11%)"}, "vibrations": "calculated"}, "fastest_reaction_by_r²SCAN+rVV10_at_400_C": {"equation": "MoO₂Cl₂ → MoO₂Cl* + Cl*", "doubts": ["Some of these results are doubtful; see the notes after them."], "sort": "scission of its Mo–Cl bond", "bader_charge_of_the_gas's_atoms_at_its_end_e": -2.71, "vibrations": "calculated", "notes_on_the_results": {"doubts": ["No barrier was found on the path to its product, so its rate is an upper limit.", "Its reaction energy is that of a lower form of the product, to which no way was calculated."]}}, "other_reactions": [{"equation": "MoO₂Cl₂ → MoOCl* + O* + Cl*, in which further bonds part too", "doubts": ["Some of these results are doubtful; see the notes after them."], "notes_on_the_results": {"doubts": ["Another proposed path, which might be lower, came to nothing in DFT.", "One of its bonds parts where no saddle was located, so its saddle is that of another stage.", "Bonds other than its own changed too, and the energies include that."]}}], "notes_on_the_results": {"doubts": ["The bound molecule has a bond far longer than in the gas (Mo–Cl, by 27%), so it's only loosely called whole.", "The single point of the bound molecule has a force of 0.18 eV/Å, where the run that made its structure had 0.02. That run had no spin, and the single point has moments."]}}}, "inhibitor_on_the_clean_surfaces": {"Mo(110)": {"whole_molecule": {"shortest_distances_Å": {"its C to the face's Mo": 2.14}, "its_most_stretched_bond": "C–C, by 17%", "bader_charge_of_the_bound_molecule_e": -1.14, "binding_energy_eV": {"r²SCAN+rVV10": -4.51, "rev-vdW-DF2": -4.14, "optB88-vdW": -4.0, "spread": "0.51 eV (11%)"}, "vibrations": "calculated", "desorption": {"log10_prefactor_per_second_at_400_C": 18.6, "log10_rate_constant_per_second": {"r²SCAN+rVV10": [-24.5, -14.9, -8.8], "rev-vdW-DF2": [-20.9, -12.1, -6.5], "optB88-vdW": [-19.6, -11.0, -5.7], "spread": [4.9, 3.9, 3.1]}}}, "fastest_reaction_by_r²SCAN+rVV10_at_400_C": {"equation": "hexyne → C₆H₉* + H*, by C–H scission", "doubts": ["Some of these results are doubtful; see the notes after them."], "sort": "scission of one of its C–H bonds", "lengths_at_its_top_Å": {"C–H, parting": 1.64}, "bader_charge_of_the_gas's_atoms_at_its_end_e": -1.77, "vibrations": "calculated", "log10_prefactor_per_second_at_400_C": 13.3, "notes_on_the_results": {"doubts": ["By r²SCAN+rVV10 at 400 °C its H could return within a second, so its rate holds only if that H is carried off.", "Its reaction energy is that of a lower form of the product, to which no way was calculated."]}}}}, "inhibitor_layers": {"Mo(110)": {"form": "a layer of C₆H₉ from hexyne, held by C–Mo bonds (hexyne → C₆H₉* + ½ H₂)", "molecules_in_the_cell": 5, "molecules_per_nm2": 3.3, "height_Å": 4.7, "bonds_to_the_face": {"C–Mo": {"for_each_molecule": 7.2, "mean_Å": 2.26}}, "share_of_the_face_hidden_from_above": 0.96, "widest_opening_from_above_Å": 0.9, "widest_opening_with_one_missing_Å": 2.6, "energy_of_adding_the_first_eV": {"r²SCAN+rVV10": -3.76, "rev-vdW-DF2": -3.53, "optB88-vdW": -3.39, "spread": "0.37 eV (10%)"}, "loss_by_H₂": {"equation": "C₆H₉* + H₂ → hexyne + H*", "doubts": ["Some of these results are doubtful; see the notes after them."], "note": "In r²SCAN+rVV10 its top is crossed far faster than this, and the rate is set by the escape of what leaves.", "reaction_energy_with_the_by_product_adsorbed_eV": {"r²SCAN+rVV10": -1.22, "rev-vdW-DF2": -1.0, "optB88-vdW": -1.0, "spread": "0.22 eV (18%)"}, "reaction_energy_with_the_by_product_in_the_gas_eV": {"r²SCAN+rVV10": 1.8, "rev-vdW-DF2": 1.67, "optB88-vdW": 1.59, "spread": "0.21 eV (12%)"}, "vibrations": "calculated", "log10_rate_per_molecule_per_second": {"r²SCAN+rVV10": [-10.0, -4.3, -1.7], "rev-vdW-DF2": [-7.2, -3.3, -0.9], "optB88-vdW": [-6.4, -2.7, -0.4], "spread": [3.6, 1.6, 1.3]}, "notes_on_the_results": {"doubts": ["One of its bonds parts where no saddle was located, so its saddle is that of another stage.", "Its saddle is very loose, or another motion's.", "The layer is crowded, in that its weakest molecule gains 1.1 eV less than a lone one in r²SCAN+rVV10. Any one molecule's loss can relieve that, so a fast loss may only thin the layer."]}}}, "Ta₂O₅": {"form": "a layer of C₆H₁₁ from hexyne, held by C–O bonds, in place of some of the face's H (hexyne + H* → C₆H₁₁*)", "molecules_in_the_cell": 4, "molecules_per_nm2": 3.1, "height_Å": 3.9, "bonds_to_the_face": {"C–O": {"for_each_molecule": 1.0, "mean_Å": 1.36}}, "share_of_the_face_hidden_from_above": 0.94, "widest_opening_from_above_Å": 1.1, "widest_opening_with_one_missing_Å": 3.7, "face's_protons_left_in_the_cell": {"O–H": 2}, "energy_of_adding_the_first_eV": {"r²SCAN+rVV10": -2.0, "rev-vdW-DF2": -1.87, "optB88-vdW": -2.09, "HSE06-D3(BJ)": -2.18, "ωB97M-V": -1.94, "spread": "0.31 eV (16%)"}, "loss_by_heat": {"equation": "C₆H₁₁O* + H* → C₆H₁₂O", "doubts": ["The C₆H₁₂O that leaves is the enol. The ketone wasn't searched, and may leave sooner."], "vibrations": "calculated", "log10_rate_per_molecule_per_second": {"r²SCAN+rVV10": [4.3, 7.4, 9.0], "rev-vdW-DF2": [5.9, 8.4, 9.4], "optB88-vdW": [3.1, 6.5, 8.5], "HSE06-D3(BJ)": [3.6, 6.9, 8.7], "ωB97M-V": [3.4, 6.7, 8.5], "spread": [2.8, 1.9, 0.9]}, "notes_on_the_results": {"doubts": ["The step C₆H₁₁O* + H* → C₆H₁₂O uses up a cell's 2 remaining acidic H, so by itself it can take at most 2 of its 4 molecules, and only thins the layer."]}}, "loss_by_H₂": {"equation": "C₆H₁₁O* + H₂ → C₆H₁₂O + H*", "doubts": ["The C₆H₁₂O that leaves is the enol. The ketone wasn't searched, and may leave sooner."], "vibrations": "calculated", "log10_rate_per_molecule_per_second": {"r²SCAN+rVV10": [-14.5, -10.6, -8.1], "rev-vdW-DF2": [-15.6, -11.5, -8.8], "optB88-vdW": [-15.7, -11.5, -8.9], "HSE06-D3(BJ)": [-15.1, -11.1, -8.5], "ωB97M-V": [-15.2, -11.2, -8.6], "spread": [1.2, 0.9, 0.8]}}, "notes_on_the_results": {"doubts": ["By r²SCAN+rVV10 this form wouldn't be taken up in 100 s at 100 Pa and then stay for a second, between 100 and 300 °C, so the layer may not form."]}}}, "precursor_on_a_full_layer": {"Mo(110)": {"cell": "1.54 nm², with 163 atoms in the slab and its layer, 2×2 k-points and a cutoff of 540 eV", "doubts": ["Some of these results are doubtful; see the notes after them."], "not_searched": ["No attack on the inhibitor was searched, since none of the usual sorts suits it and this precursor."], "whole_molecule": {"shortest_distances_Å": {"its O to an inhibitor's H": 2.4}, "height_of_its_Mo_above_the_undisturbed_layer's_highest_heavy_atom_Å": 2.0, "bader_charge_of_the_bound_molecule_e": -0.43, "binding_energy_eV": {"r²SCAN+rVV10": -0.68, "rev-vdW-DF2": -0.56, "optB88-vdW": -0.74, "spread": "0.18 eV (26%)"}, "vibrations": "estimated", "desorption": {"log10_prefactor_per_second_at_400_C": 16.4, "log10_rate_constant_per_second": {"r²SCAN+rVV10": [11.3, 12.4, 13.1], "rev-vdW-DF2": [12.4, "at once", "at once"], "optB88-vdW": [10.7, 12.0, 12.8], "spread": [1.7, null, null]}}}, "notes_on_the_results": {"doubts": ["The bound precursor is partly or wholly an ion, with no bond to the face or the layer. Such ions repel, so this binding holds only for about one to a cell, and doesn't show that they would fill the sites. No hybrid checked that transfer of charge, which semilocal functionals tend to overstate."]}}, "Ta₂O₅": {"note": "These take the layer as given, though r²SCAN+rVV10 doesn't show it to stay at 250 or 400 or 550 °C.", "doubts": ["Some of these results are doubtful; see the notes after them."], "whole_molecule": {"shortest_distances_Å": {"its Cl to the face's H": 1.94, "its Mo to the face's O": 2.16}, "height_of_its_Mo_above_the_undisturbed_layer's_highest_heavy_atom_Å": -4.1, "bader_charge_of_the_bound_molecule_e": -0.15, "binding_energy_eV": {"r²SCAN+rVV10": -0.58, "rev-vdW-DF2": -0.31, "optB88-vdW": -0.58, "HSE06-D3(BJ)": -0.66, "spread": "0.35 eV (60%)"}, "vibrations": "estimated", "desorption": {"log10_prefactor_per_second_at_400_C": 16.9, "log10_rate_constant_per_second": {"r²SCAN+rVV10": [11.4, 12.6, "at once"], "rev-vdW-DF2": ["at once", "at once", "at once"], "optB88-vdW": [11.4, 12.7, "at once"], "HSE06-D3(BJ)": [10.6, 12.0, 12.9]}}}, "notes_on_the_results": {"doubts": ["D3's coefficients for Mo switch near these structures, by a step of about 0.14 eV for each such atom, so HSE06-D3(BJ)'s values are less sure."]}}}, "precursor_on_a_layer_with_one_molecule_missing": {"Mo(110)": {"cell": "1.54 nm², with 148 atoms in the slab and its layer, 2×2 k-points and a cutoff of 540 eV", "not_searched": ["No further reaction was searched, since in the learned potential the precursor reacts freely with the face itself."], "whole_molecule": {"shortest_distances_Å": {"its Mo to the face's Mo": 2.53}, "height_of_its_Mo_above_the_undisturbed_layer's_highest_heavy_atom_Å": -1.8, "bader_charge_of_the_bound_molecule_e": -2.28, "binding_energy_eV": {"r²SCAN+rVV10": -4.7, "rev-vdW-DF2": -4.09, "optB88-vdW": -4.1, "spread": "0.61 eV (13%)"}, "vibrations": "estimated", "desorption": {"log10_prefactor_per_second_at_400_C": 18.2, "log10_rate_constant_per_second": {"r²SCAN+rVV10": [-26.1, -16.2, -10.0], "rev-vdW-DF2": [-20.2, -11.6, -6.2], "optB88-vdW": [-20.2, -11.6, -6.2], "spread": [5.9, 4.6, 3.8]}}}, "fastest_reaction_by_r²SCAN+rVV10_at_400_C": {"equation": "MoO₂Cl₂ → MoO₂Cl* + Cl*", "doubts": ["Some of these results are doubtful; see the notes after them."], "sort": "scission of its Mo–Cl bond", "lengths_at_its_top_Å": {"Mo–Cl, parting": 2.94}, "reaction_energy_eV": {"r²SCAN+rVV10": -4.83, "rev-vdW-DF2": -4.15, "optB88-vdW": -4.07, "spread": "0.76 eV (16%)"}, "vibrations": "from the clean face and estimated", "log10_prefactor_per_second_at_400_C": 13.2, "notes_on_the_results": {"doubts": ["By r²SCAN+rVV10 at 400 °C its product mostly falls back, so its rate rests on the assumed further step, and would be higher if that is quicker, as when its parts move apart on the metal or one of them desorbs.", "Its saddle wasn't followed down to the reactants and the products.", "Other bonds changed too, or an inhibitor was pushed up, and the energies include that."]}}}, "Ta₂O₅": {"note": "These take the layer as given, though r²SCAN+rVV10 doesn't show it to stay at 250 or 400 or 550 °C.", "doubts": ["Some of these results are doubtful; see the notes after them."], "whole_molecule": {"shortest_distances_Å": {"its Mo to the face's O": 2.02, "its O to the face's Ta": 2.06}, "height_of_its_Mo_above_the_undisturbed_layer's_highest_heavy_atom_Å": -2.4, "bader_charge_of_the_bound_molecule_e": -0.17, "binding_energy_eV": {"r²SCAN+rVV10": -1.32, "rev-vdW-DF2": -1.13, "optB88-vdW": -1.34, "HSE06-D3(BJ)": -1.31, "spread": "0.21 eV (16%)"}, "vibrations": "estimated", "desorption": {"log10_prefactor_per_second_at_400_C": 17.6, "log10_rate_constant_per_second": {"r²SCAN+rVV10": [5.0, 7.8, 9.6], "rev-vdW-DF2": [6.8, 9.2, 10.7], "optB88-vdW": [4.8, 7.6, 9.4], "HSE06-D3(BJ)": [5.0, 7.9, 9.6], "spread": [2.0, 1.6, 1.3]}}}, "other_reactions": [{"equation": "O–H* + MoO₂Cl₂ → O–MoOCl₂(OH)*", "r²SCAN+rVV10": {"reaction_energy_eV": -1.13}, "notes_on_the_results": {"doubts": ["At 400 °C its product mostly falls back."]}}, {"equation": "O–[C₆H₁₁]* + MoO₂Cl₂ → O–MoOCl₂(O[C₆H₁₁])*, where the inhibitor's group is in square brackets", "r²SCAN+rVV10": {"reaction_energy_eV": -1.05}, "notes_on_the_results": {"doubts": ["At 400 °C its product mostly falls back."]}}], "notes_on_the_results": {"doubts": ["D3's coefficients for Mo switch near these structures, by a step of about 0.13 eV for each such atom, so HSE06-D3(BJ)'s values are less sure."]}}}, "run_times": {"about": "Measured hours of all the calculations that this pair draws on, most of which other records share. A card is a GPU.", "programs": ["dft", "dft", "PET-MAD-S 1.6.0", "simple-dftd3 1.7"], "r²SCAN+rVV10": {"core_hours": 1229.1, "card_hours": 0.27}, "rev-vdW-DF2": {"core_hours": 132.76}, "optB88-vdW": {"core_hours": 137.06}, "HSE06-D3(BJ)": {"core_hours": 108.52, "card_hours": 0.14}, "ωB97M-V": {"core_hours": 102.79, "card_hours": 0.31}, "searches, and other runs": {"core_hours": 605.77, "card_hours": 0.29}}}